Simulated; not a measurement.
{"formula": "Rb2RhCl6", "space_group": "Fm-3m", "property": "band gap", "method": {"name": "HSE06, without phonons or spin–orbit coupling", "program": "dft", "known_error": "In our one test on a magnet of a 4d or 5d metal HSE06's gap was about 2 eV wider than the measured one, and in 44 magnetic insulators of 3d metals it missed by 0.7 eV on average."}, "notes": ["The least direct gap is taken within one spin.", "An atomic sphere holds only a third to three quarters of a 4d or 5d ion's spin.", "The remaining notes are on the crystal's structure and ground state.", "Without a U, r²SCAN+rVV10 can turn an insulating oxide or halide with moments into a metal.", "r²SCAN+rVV10 can give a metal moments that are too large, or that the real one lacks, and can choose the wrong order."], "caution": "Some of these results are doubtful; see the notes after them.", "structure": {"cell": {"a": 9.745}, "sites": [["Rb", "8c", 0.25, 0.25, 0.25], ["Rh", "4a", 0, 0, 0], ["Cl", "24e", 0.2385, 0, 0]], "relaxed_in": "r²SCAN+rVV10", "starting_structure": "a calculated one, made by putting other elements into a structure from the Materials Project or the Crystallography Open Database and relaxing it with the learned potential PET-OMat"}, "values": {"band_gap_eV": 1.23, "gap_type": "indirect", "valence_top_at": "X", "conduction_bottom_at": "Γ", "least_direct_gap_eV": 1.32, "least_direct_gap_at": "Γ", "sizes_of_the_largest_moments_within_atomic_spheres_μB": {"Rh": 0.69}}, "ground_state": {"method": "r²SCAN+rVV10", "program": "dft", "energy_above_hull_meV_per_atom": 0, "band_gap_eV": 0.0, "magnetic_order": "ferromagnetic"}, "notes_on_the_results": {"notes": ["Both edges belong to the minority spin.", "HSE06's state is the lower of two that were found with the d or f orbitals filled differently, by 43 meV per atom.", "The structure was relaxed as a metal's, since r²SCAN+rVV10 leaves it no gap.", "The remaining notes are on the crystal's structure and ground state.", "The Rh ions lie on a symmetry axis and, by a rough count from the net moment, may have their d level partly filled. Uniform strains that split it led to no clearly lower state, but no run started from a Jahn–Teller distortion that alternates from ion to ion. So r²SCAN+rVV10 could have missed a gap that needs such a distortion, or an order of the orbitals or charges.", "The ground state leaves out spin–orbit coupling, which is strong on Rh, and can change or remove the moments, and with them the order and any gap."]}, "run_times": {"this_property": ["HSE06 single point with band energies (9 atoms, 4×4×4 k-mesh, bands at 1 k-point, spin-polarised): 40 s on 16 vCPUs (Intel Xeon).", "PBEsol+U single point, 7 runs (9 atoms, 16 k-points, spin-polarised): 6 to 20 s each on 4 vCPUs (Intel Xeon), summing to 92 s.", "PBEsol+U search for the lowest filling of the orbitals (9 atoms, 16 k-points, spin-polarised, light settings): 46 s on 4 vCPUs (Intel Xeon).", "PBEsol+U single point (9 atoms, 16 k-points, spin-polarised): 4 s on 4 vCPUs (Intel Xeon).", "HSE06 single point with band energies, 2 runs (9 atoms, 4×4×4 k-mesh, spin-polarised): 32 s (bands at 1 k-point) and 60 s (bands at 7 k-points) on 16 vCPUs (Intel Xeon).", "Together these used 45 vCPU-minutes."]}}